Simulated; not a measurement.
{"formula": "Er3CuSnS7", "space_group": "P6_3", "property": "Raman spectrum", "method": {"name": "harmonic modes at Γ, from force constants, Born charges and Raman tensors by perturbation theory in r²SCAN, with Placzek's formula for a powder's areas at 532 nm and 300 K, off resonance", "program": "Our DFT code, with our own scripts for the modes, their symmetries and their areas", "known_error": "In our tests on 40 insulators, half of 110 measured Raman lines were met within 1.4%, and nine in ten within 7%; the line of largest area was the one that is measured strongest in 8 of 10 crystals (whose spectra we took from memory), and no efficiency was set against a measured one."}, "notes": ["Strongest means of largest area. Widths aren't calculated, and a narrow line may stand taller.", "Only a few kinds of bond are examined in naming a mode's motion, so it may also stretch others.", "Copper's filled 3d levels lie too high in r²SCAN, which often makes the gap far too narrow, so the electrons' response may be several times too large.", "Our tests of these vibrations against measurement had no crystal with a partly filled 4f shell in the core.", "Stability away from Γ wasn't calculated.", "The values leave out spin–orbit coupling.", "The remaining notes are on the crystal's structure and ground state.", "Er is calculated as trivalent, with its 4f electrons held in the core, so their moment and levels are left out. Its PAW file is pslibrary's, regenerated with an added f projector that was set by agreement with VASP.", "r²SCAN puts Cu's and Ag's filled d levels too high, so such a compound's gap is typically 0.6 to 1.1 eV too narrow, and can close.", "The ground state's values with spin–orbit coupling are our DFT code's without it, plus the changes that VASP finds in r²SCAN, since our DFT code can't add it with our PAW files that hold 4f electrons in the core."], "caution": "Some of these results are doubtful; see the notes after them.", "values": {"lines_allowed_by_symmetry": 34, "strongest_line_cm-1": 350, "strongest_line_percent_of_area": 53, "strongest_line_efficiency_1e-9_per_cm_per_sr": 3700, "total_efficiency_1e-9_per_cm_per_sr": 6900, "lines": [{"frequency_cm-1": 32, "symmetry": "A", "area_percent_of_strongest": null, "kinetic_energy_and_motion": "Er 88%"}, {"frequency_cm-1": 59, "symmetry": "E2", "area_percent_of_strongest": 2, "kinetic_energy_and_motion": "Er 83%"}, {"frequency_cm-1": 70, "symmetry": "E1", "area_percent_of_strongest": "<1", "kinetic_energy_and_motion": "Er 81%"}, {"frequency_cm-1": 72, "symmetry": "A", "area_percent_of_strongest": 2, "kinetic_energy_and_motion": "Cu 89%"}, {"frequency_cm-1": 78, "symmetry": "E2", "area_percent_of_strongest": "<1", "kinetic_energy_and_motion": "Er 50%, Sn 38%"}, {"frequency_cm-1": 86, "symmetry": "E1", "area_percent_of_strongest": 1, "kinetic_energy_and_motion": "Sn 48%, Er 38%"}, {"frequency_cm-1": 90, "symmetry": "E2", "area_percent_of_strongest": "<1", "kinetic_energy_and_motion": "Er 88%"}, {"frequency_cm-1": 96, "symmetry": "E2", "area_percent_of_strongest": 2, "kinetic_energy_and_motion": "Er 42%, Sn 35%, S 17%"}, {"frequency_cm-1": 98, "symmetry": "E1", "area_percent_of_strongest": "<1", "kinetic_energy_and_motion": "Er 64%, Cu 17%"}, {"frequency_cm-1": 110, "symmetry": "E2", "area_percent_of_strongest": "<1", "kinetic_energy_and_motion": "Cu 55%, S 30%"}, {"frequency_cm-1": 116, "symmetry": "E1", "area_percent_of_strongest": 6, "kinetic_energy_and_motion": "Cu 39%, Er 37%, S 24%"}, {"frequency_cm-1": 118, "symmetry": "A", "area_percent_of_strongest": 3, "kinetic_energy_and_motion": "Sn 49%, S 27%, Er 25%"}, {"frequency_cm-1": 139, "symmetry": "A", "area_percent_of_strongest": 7, "kinetic_energy_and_motion": "Er 93%"}, {"frequency_cm-1": 179, "symmetry": "A", "area_percent_of_strongest": "<1", "kinetic_energy_and_motion": "S 93%"}, {"frequency_cm-1": 186, "symmetry": "E2", "area_percent_of_strongest": 1, "kinetic_energy_and_motion": "S 85%"}, {"frequency_cm-1": 195, "symmetry": "E1", "area_percent_of_strongest": 6, "kinetic_energy_and_motion": "S 88%"}, {"frequency_cm-1": 198, "symmetry": "A", "area_percent_of_strongest": 3, "kinetic_energy_and_motion": "S 76%"}, {"frequency_cm-1": 204, "symmetry": "E1", "area_percent_of_strongest": 5, "kinetic_energy_and_motion": "S 90%"}, {"frequency_cm-1": 210, "symmetry": "A", "area_percent_of_strongest": 4, "kinetic_energy_and_motion": "S 86%"}, {"frequency_cm-1": 211, "symmetry": "E2", "area_percent_of_strongest": 8, "kinetic_energy_and_motion": "S 94%"}, {"frequency_cm-1": 212, "symmetry": "E1", "area_percent_of_strongest": 9, "kinetic_energy_and_motion": "S 91%"}, {"frequency_cm-1": 229, "symmetry": "E2", "area_percent_of_strongest": "<1", "kinetic_energy_and_motion": "S 92%"}, {"frequency_cm-1": 232, "symmetry": "E1", "area_percent_of_strongest": 1, "kinetic_energy_and_motion": "S 93%"}, {"frequency_cm-1": 238, "symmetry": "E2", "area_percent_of_strongest": 1, "kinetic_energy_and_motion": "S 95%"}, {"frequency_cm-1": 242, "symmetry": "A", "area_percent_of_strongest": "<1", "kinetic_energy_and_motion": "S 92%"}, {"frequency_cm-1": 268, "symmetry": "E2", "area_percent_of_strongest": 1, "kinetic_energy_and_motion": "S 95%"}, {"frequency_cm-1": 281, "symmetry": "E1", "area_percent_of_strongest": "<1", "kinetic_energy_and_motion": "S 98%"}, {"frequency_cm-1": 330, "symmetry": "A", "area_percent_of_strongest": 4, "kinetic_energy_and_motion": "S 99%; stretches Cu–S"}, {"frequency_cm-1": 335, "symmetry": "E2", "area_percent_of_strongest": 2, "kinetic_energy_and_motion": "S 74%, Cu 24%; stretches Cu–S"}, {"frequency_cm-1": 337, "symmetry": "E1", "area_percent_of_strongest": "<1", "kinetic_energy_and_motion": "S 73%, Cu 25%; stretches Cu–S"}, {"frequency_cm-1": 350, "symmetry": "A", "area_percent_of_strongest": 100, "kinetic_energy_and_motion": "S 100%"}, {"frequency_cm-1": 366, "symmetry": "E1", "area_percent_of_strongest": 6, "kinetic_energy_and_motion": "S 85%"}, {"frequency_cm-1": 372, "symmetry": "E2", "area_percent_of_strongest": 4, "kinetic_energy_and_motion": "S 83%, Sn 16%"}, {"frequency_cm-1": 393, "symmetry": "A", "area_percent_of_strongest": 5, "kinetic_energy_and_motion": "S 82%, Sn 18%"}], "optical_modes_by_where_symmetry_allows_them": {"Raman": "12E2", "Raman and infrared": "11A + 11E1", "neither Raman nor infrared": "12B"}, "mean_electronic_permittivity": 7.15}, "structure": {"cell": {"a": 9.634, "c": 6.234}, "sites": [["Er", "6c", 0.1553, 0.3604, 0], ["Cu", "2a", 0, 0, 0.1217], ["Sn", "2b", "1/3", "2/3", 0.4358], ["S", "2b", "1/3", "2/3", 0.8182], ["S", "6c", 0.0817, 0.5592, 0.2521], ["S", "6c", 0.1191, 0.2628, 0.5859]], "relaxed_in": "r²SCAN", "starting_structure": "a calculated one from the Materials Project"}, "ground_state": {"method": "r²SCAN", "program": "our DFT code", "energy_above_hull_meV_per_atom": 31, "magnetic_order_without_4f_moments": "none"}, "notes_on_the_results": {"notes": ["Its lines under 50 cm⁻¹ aren't counted among the strongest, in the shares or in the efficiencies. They lie close to the laser's own line, and their areas go nearly as the inverse square of an unsure frequency. As calculated, and in percent of the strongest line above 50 cm⁻¹, the area is 3 at 32 cm⁻¹.", "In the vibration at 350 cm⁻¹, with the largest move of an atom taken as 0.1 Å, the first-order changes of length include +0.02 Å for Cu–S (2.21 Å long), −0.10 to −0.07 Å for Sn–S (2.38 to 2.40 Å long) and 0.00 to +0.04 Å for Er–S (2.70 to 3.16 Å long, and changing most at 2.81).", "For the three strongest lines above 50 cm⁻¹, the sites with at least 15% of the kinetic energy are: S2 (55%) and S1 (42%) in the A line at 350 cm⁻¹; S2 (49%) and S3 (36%) in the E1 line at 212 cm⁻¹; S2 (70%) and S3 (19%) in the E2 line at 211 cm⁻¹. An element's sites are numbered in the structure's order.", "With a least direct gap of only 1.79 eV in r²SCAN, the Raman strengths are rough, and in our test a gap of 1.2 eV gave ZnO the wrong strongest line. They grow fast as a gap narrows, so any error in the gap shows in them, and a laser of 2.33 eV that is near the real gap, or above it, gives other strengths, by resonance.", "Polar modes are given at their transverse frequencies, with only the Raman area that is scattered within about 15 cm⁻¹ of those. Their longitudinal and oblique waves scatter at other frequencies, up to 401 cm⁻¹, and are left out of the lines, the total and the shares."]}, "run_times": {"this_property": ["Our DFT code, r²SCAN DFPT Γ-point phonons, permittivity and Born charges with their ground state (24 atoms, 45 k-points, 288-point k-mesh for the field's response in a reduced basis): 19 min on 16 vCPUs (AMD EPYC).", "Our DFT code, r²SCAN DFPT Raman tensors and χ⁽²⁾ with their ground state (24 atoms, 36 k-points, 288-point k-mesh for the field's response in a reduced basis): 66 min on 32 vCPUs (Intel Xeon).", "Together these used 40 vCPU-hours."]}}